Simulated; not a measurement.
{"formula": "La6N3S4Br", "space_group": "Pnma", "property": "band gap", "method": {"name": "HSE06, without phonons or spin–orbit coupling, but for the values that name the coupling", "program": "dft", "known_error": "In our tests on 150 semiconductors to which it gave 1 to 4 eV, HSE06 missed the measured gap by 0.3 eV on average, and was up to about 1 eV too narrow in ionic ones."}, "notes": ["Coordinates of k are in the reciprocal axes of the conventional cell."], "structure": {"cell": {"a": 11.695, "b": 4.112, "c": 27.915}, "sites": [["La", "4c", 0.059, 0.25, 0.0782], ["La", "4c", 0.0588, 0.25, 0.8083], ["La", "4c", 0.0992, 0.25, 0.5364], ["La", "4c", 0.1264, 0.25, 0.2831], ["La", "4c", 0.2512, 0.25, 0.6718], ["La", "4c", 0.2544, 0.25, 0.9369], ["N", "4c", 0.3844, 0.25, 0.7377], ["N", "4c", 0.4017, 0.25, 0.986], ["N", "4c", 0.4348, 0.25, 0.6263], ["S", "4c", 0.2945, 0.25, 0.1026], ["S", "4c", 0.3133, 0.25, 0.3637], ["S", "4c", 0.3551, 0.25, 0.4958], ["S", "4c", 0.3663, 0.25, 0.2362], ["Br", "4c", 0.46, 0.25, 0.8624]], "relaxed_in": "r²SCAN", "starting_structure": "a measured one from the Crystallography Open Database"}, "values": {"band_gap_eV": 2.21, "gap_type": "indirect", "valence_top_at": "zone-boundary point k = (0, 0.5, 0.5)", "conduction_bottom_at": "Γ", "least_direct_gap_eV": 2.44, "least_direct_gap_at": "Γ", "band_gap_with_spin_orbit_eV": 2.21}, "ground_state": {"method": "r²SCAN", "program": "dft", "energy_above_hull_meV_per_atom": 0, "band_gap_eV": 1.64, "magnetic_order": "none"}, "notes_on_the_results": {"notes": ["Spin–orbit coupling doesn't change the gap in r²SCAN on this structure, and so is taken not to change HSE06's."]}, "run_times": {"this_property": ["HSE06 single point with band energies (56 atoms, 6 k-points, bands at 6 k-points): 71 s on 32 vCPUs (AMD EPYC).", "r²SCAN+SOC single point with band energies (56 atoms, 10 k-points, with a search for the band edges over many further k-points): 3.4 min on 16 vCPUs (AMD EPYC).", "Together these used 91 vCPU-minutes.", "Of these, the runs added for a study of the band edges with spin–orbit coupling (methods run: r²SCAN+SOC) used 54 vCPU-minutes.", "A calculation may also rest on runs that weren't added for it."]}}